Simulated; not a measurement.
{"formula": "KLiTiS3", "space_group": "C2/c", "property": "orbital make-up of the electronic states", "method": {"name": "r²SCAN, with Löwdin's projections of the states", "program": "our DFT code", "known_error": "In our tests on 61 crystals, our DFT code and VASP agreed within 0.05 eV on a centre and 1 point on a share nine times in ten, but another choice of orbitals often changes a share by 10 to 60% of itself, and typically moves a centre by 0.1 eV, or by 0.3 for an early metal's d and 0.7 for a metal's p."}, "notes": ["Our DFT code projects the states on free atoms' orbitals, made orthogonal by Löwdin's method, and our own script averages over energy, so counts and shares are approximate.", "A shell's centre is the mean energy of the middle 80% of its filled states, over all its element's atoms, and its marks are the means around their 10% and 90% points. Its count includes its share of the bonds, so a formally empty shell has one too.", "Energies are from the valence-band top, and states are counted down to −17 eV. A shell may have gaps between its marks, so its centre is a mean and needn't be a level. Weight in a distant band can pull a mark far out, and the centre too.", "The shares of the highest filled and the lowest empty state are means over any states that are degenerate with them. Those within 0.3 eV can differ, since a flatter band nearby can outweigh that state.", "The rest of the states lies in shells that aren't named, such as most elements' outer s, or in no orbital, as between the atoms. Most metals' empty p shells aren't projected on, so their neighbours' counts and shares take in part of that weight.", "The remaining notes are on the crystal's structure and ground state.", "The gap in r²SCAN is typically 20 to 30% too narrow, by our tests."], "values": {"filled_shells": {"K 3p": {"electrons_per_atom": 6.0, "centre_eV": -13.14, "lower_mark_eV": -13.3, "upper_mark_eV": -12.9}, "Ti 3d": {"electrons_per_atom": 2.6, "centre_eV": null, "lower_mark_eV": null, "upper_mark_eV": -1.2}, "S 3p": {"electrons_per_atom": 4.9, "centre_eV": -2.14, "lower_mark_eV": -3.6, "upper_mark_eV": -0.7}}, "shares_within_0.3_eV_of_the_valence_band_top_percent": {"S 3p": 93, "Ti 3d": 4, "the rest": 3}, "shares_within_0.3_eV_of_the_conduction_band_bottom_percent": {"Ti 3d": 80, "S 3p": 13, "the rest": 6}, "shares_of_the_highest_filled_state_percent": {"S 3p": 95, "Ti 3d": 4, "the rest": 1}, "shares_of_the_lowest_empty_state_percent": {"Ti 3d": 86, "S 3p": 7, "the rest": 7}}, "structure": {"cell": {"a": 6.657, "b": 12.508, "c": 6.49, "beta": 100.72}, "sites": [["K", "4e", 0, 0.2444, 0.25], ["Li", "4e", 0, 0.9297, 0.25], ["Ti", "4e", 0, 0.5569, 0.25], ["S", "4e", 0, 0.7334, 0.25], ["S", "8f", 0.238, 0.467, 0.5049]], "relaxed_in": "r²SCAN", "starting_structure": "a calculated one, made by putting other elements into a structure from the Materials Project or the Crystallography Open Database and relaxing it with the learned potential PET-OMat"}, "ground_state": {"method": "r²SCAN", "program": "our DFT code", "energy_above_hull_meV_per_atom": 0, "magnetic_order": "none"}, "notes_on_the_results": {"notes": ["Part of Ti 3d lies far down, among the s bands, which pull its lower mark down to −6.9 eV, and can pull its centre too, which comes out at −2.55 eV, so neither is given as a value.", "The highest energy at which K 3p holds most of the states is −13.02 eV, and the next band begins 0.05 eV above that."]}, "run_times": {"this_property": ["Our DFT code, r²SCAN single point with density of states (12 atoms, 100 k-points, 900-point k-mesh for the density of states): 38 s on 16 vCPUs (Intel Xeon)."]}}